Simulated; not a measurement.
{"formula": "Sc2TaRh9", "space_group": "P4/mmm", "property": "electric field gradients and quadrupole couplings", "method": {"name": "r²SCAN", "program": "dft", "known_error": "In our tests on 74 crystals, 83 quadrupole couplings of various elements lay typically 10% from the measured ones, and within 25% four times in five, though small ones can be far off."}, "notes": ["The gradients are for atoms at rest. Vzz is the tensor's principal value of largest size. A coupling is the size of eQVzz/h, for the isotope's tabulated quadrupole moment Q (Stone, IAEA, INDC(NDS)-0833, 2021). A site's number counts its element's sites in the structure's order.", "Spin–orbit coupling is left out, which can move the gradients at and beside Ta. In our tests it moved some heavy elements' by next to nothing, and Bi's in Bi₂Se₃ by over half."], "caution": "Some of these results are doubtful; see the notes after them.", "structure": {"cell": {"a": 3.884, "c": 11.676}, "sites": [["Sc", "2g", 0, 0, 0.3325], ["Ta", "1a", 0, 0, 0], ["Rh", "1c", 0.5, 0.5, 0], ["Rh", "2e", 0, 0.5, 0.5], ["Rh", "2h", 0.5, 0.5, 0.3324], ["Rh", "4i", 0, 0.5, 0.1612]], "relaxed_in": "r²SCAN", "starting_structure": "a guess, made by putting other elements into another crystal's structure, and relaxing or resizing it with learned potentials"}, "values": {"sites": {"Sc": {"Vzz_1e21_V_per_m2": 0.27, "asymmetry": 0.0, "Vzz_axis": "along c", "isotope": "45Sc", "quadrupole_coupling_size_MHz": 1.44, "highest_NQR_line_MHz": 0.309}, "Ta": {"Vzz_1e21_V_per_m2": -1.37, "asymmetry": 0.0, "isotope": "181Ta", "quadrupole_coupling_size_MHz": 105, "highest_NQR_line_MHz": 22.5}, "Rh1": {"Vzz_1e21_V_per_m2": -2.02, "asymmetry": 0.0}, "Rh2": {"Vzz_1e21_V_per_m2": -6.17, "asymmetry": 0.2}, "Rh3": {"Vzz_1e21_V_per_m2": -5.8, "asymmetry": 0.0}, "Rh4": {"Vzz_1e21_V_per_m2": -4.1, "asymmetry": 0.07}}}, "ground_state": {"method": "r²SCAN", "program": "dft", "energy_above_hull_meV_per_atom": 12, "magnetic_order": "none"}, "notes_on_the_results": {"notes": ["At Ta, Rh1, Rh2, Rh3 and Rh4, a coarser mesh of k-points may change the gradient by up to a quarter, or by 0.04 × 10²¹ V/m² where it is small."]}, "run_times": {"this_property": ["r²SCAN single point with electric field gradients (12 atoms, 1,024 k-points): 15 s on 16 vCPUs (AMD EPYC).", "r²SCAN single point with electric field gradients (12 atoms, 486 k-points): 26 s on 4 vCPUs (AMD EPYC).", "Together these used 5.7 vCPU-minutes."]}}